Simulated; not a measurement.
{"formula": "CuAuZn3", "space_group": "Cmcm", "property": "orbital make-up of the electronic states", "method": {"name": "r²SCAN, with Löwdin's projections of the states", "program": "our DFT code", "known_error": "In our tests on 61 crystals, our DFT code and VASP agreed within 0.05 eV on a centre and 1 point on a share nine times in ten, but another choice of orbitals often changes a share by 10 to 60% of itself, and typically moves a centre by 0.1 eV, or by 0.3 for an early metal's d and 0.7 for a metal's p."}, "notes": ["Our DFT code projects the states on free atoms' orbitals, made orthogonal by Löwdin's method, and our own script averages over energy, so counts and shares are approximate.", "A shell's centre is the mean energy of the middle 80% of its filled states, over all its element's atoms, and its marks are the means around their 10% and 90% points. Its count includes its share of the bonds, so a formally empty shell has one too.", "In our tests against measurement (in arXiv:1505.05245 and arXiv:2007.11150), r²SCAN put the d states of Zn and Cd 1.6 to 3.2 eV too high.", "Energies are from the Fermi level, and states are counted down to −12 eV, or −17 for Zn 3d. A shell may have gaps between its marks, so its centre is a mean and needn't be a level. Weight in a distant band can pull a mark far out, and the centre too.", "Densities of states are of both spins, and are converged to about 5%, except beside narrow peaks and in dips. Those at the Fermi level are averaged over about 0.1 eV, so beside a steep edge they take in its tail.", "These states are calculated without spin–orbit coupling, which would split Au 5d."], "caution": "Some of these results are doubtful; see the notes after them.", "structure": {"cell": {"a": 3.877, "b": 18.671, "c": 3.894}, "sites": [["Cu", "4c", 0, 0.1478, 0.25], ["Au", "4c", 0, 0.3485, 0.25], ["Zn", "4c", 0, 0.5508, 0.25], ["Zn", "4c", 0, 0.75, 0.25], ["Zn", "4c", 0, 0.9509, 0.25]], "relaxed_in": "r²SCAN", "starting_structure": "a calculated one from the Alexandria database"}, "values": {"filled_shells": {"Cu 3d": {"electrons_per_atom": 9.8, "centre_eV": -3.15, "lower_mark_eV": -4.5, "upper_mark_eV": -2.5}, "Au 5d": {"electrons_per_atom": 9.8, "centre_eV": -5.53, "lower_mark_eV": -7.4, "upper_mark_eV": -3.7}, "Zn 3d": {"electrons_per_atom": 10.0, "centre_eV": -7.96, "lower_mark_eV": -8.6, "upper_mark_eV": -7.2}}, "states_at_the_fermi_level_per_eV_per_atom": 0.23, "mean_states_per_eV_per_atom_in_ranges_from_the_fermi_level": {"−1.5 to 0 eV": 0.28, "−0.3 to 0 eV": 0.24, "0 to 0.3 eV": 0.23, "0 to 1.5 eV": 0.24}, "shares_at_the_fermi_level_percent": {"Cu 3d": 6, "Au 5d": 5, "Zn 3d": 1, "the rest": 88}, "states_at_the_fermi_level_per_eV_per_atom_of_its_element": {"Cu 3d": 0.065, "Au 5d": 0.052, "Zn 3d": 0.005}}, "ground_state": {"method": "r²SCAN", "program": "our DFT code", "energy_above_hull_meV_per_atom": 39, "magnetic_order": "none"}, "notes_on_the_results": {"notes": ["Within 1.5 eV of the Fermi level the density of states, per eV and atom and averaged over about 0.1 eV, is highest (0.32) at −1.30 eV. Within 1.5 eV of the Fermi level it is lowest (0.21) at +0.65 eV.", "The rest of the states lies in shells that aren't named, such as most elements' outer s, or in no orbital, as between the atoms. At the Fermi level it is so large that the named shells are a poor description. Most metals' empty p shells aren't projected on, so their neighbours' counts and shares take in part of that weight."]}, "run_times": {"this_property": ["Our DFT code, r²SCAN single point with density of states (10 atoms, 9×9×9 k-mesh, 17×17×17 k-mesh for the density of states): 57 s on 16 vCPUs (AMD EPYC)."]}}